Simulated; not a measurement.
{"formula": "Cs2CeNp2S6", "space_group": "C2/m", "property": "band gap", "method": {"name": "HSE06, without phonons or spin–orbit coupling", "program": "dft", "known_error": "We have no test on such magnets, and in our tests on four magnetic dioxides of actinides HSE06 missed the measured gap by 0.3 eV on average."}, "notes": ["Whether the gap is direct is judged in the zone of the magnetic cell, which is twice as large as the crystal's primitive cell and folds its bands.", "HSE06 with spin–orbit coupling isn't set up here for magnets.", "Spin–orbit coupling, which is left out, splits a partly filled f shell, and may change this gap markedly.", "The remaining notes are on the crystal's structure and ground state.", "r²SCAN leaves the 4f electron of trivalent Ce at the Fermi level, which can make an insulator a metal. A partly filled 4f shell has several states in r²SCAN, and a calculation can end in one that is up to 0.1 eV per atom above the lowest.", "A partly filled 5f shell has several states in r²SCAN, and a calculation can end in one that is up to 0.1 eV per atom above the lowest, with another gap and another ranking of the magnetic orders.", "The ground state's moments on neptunium are the spins alone, without the orbital moments that spin–orbit coupling brings. The real moments on neptunium, and their order, may be quite different, or they may vanish.", "r²SCAN puts the filled 5f levels of neptunium too high and the empty ones too low, so the real gap may be much wider than r²SCAN's.", "r²SCAN+rVV10 can choose the wrong magnetic order, or give one to a crystal that really has none."], "caution": "The crystal's structure or ground state is in some doubt; see the notes after the results.", "values": {"band_gap_eV": 1.73, "gap_type": "direct", "least_direct_gap_eV": 1.73, "band_gap_with_spin_orbit_eV": null}, "structure": {"cell": {"a": 7.142, "b": 12.408, "c": 8.459, "beta": 106.03}, "sites": [["Cs", "4g", 0, 0.1648, 0], ["Ce", "2c", 0, 0, 0.5], ["Np", "4h", 0, 0.3341, 0.5], ["S", "4i", 0.2834, 0, 0.3202], ["S", "8j", 0.2288, 0.1724, 0.6791]], "relaxed_in": "r²SCAN+rVV10", "starting_structure": "a calculated one from the Alexandria database"}, "ground_state": {"method": "r²SCAN+rVV10", "program": "dft", "energy_above_hull_meV_per_atom": 6, "band_gap_eV": 0.2, "magnetic_order": "antiferromagnetic"}, "notes_on_the_results": {"notes": ["The remaining notes are on the crystal's structure and ground state.", "In its magnetic order, a distortion shifts atoms by up to 0.06 Å, which is averaged out in the structure that is given."]}, "run_times": {"this_property": ["HSE06 single point with band energies, with its SCF unconverged, 2 runs (22 atoms, 12 k-points, bands at 7 k-points, spin-polarised): 2.4 to 3.7 min each on 32 vCPUs (Intel Xeon).", "PBEsol+U single point, with its SCF unconverged (22 atoms, 4 k-points, spin-polarised): 7.2 min on 4 vCPUs (Intel Xeon).", "PBEsol+U single point, 2 runs (22 atoms, 4 k-points, spin-polarised): 69 s to 15 min each on 4 vCPUs (Intel Xeon).", "PBEsol+U search for the lowest filling of the orbitals (22 atoms, 4 k-points, spin-polarised, light settings): 5.9 min on 4 vCPUs (Intel Xeon).", "HSE06 single point with band energies (22 atoms, 12 k-points, bands at 7 k-points, spin-polarised): 29 min on 32 vCPUs (Intel Xeon).", "Together these used 21 vCPU-hours."]}}